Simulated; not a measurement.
{"formula": "LiSbF6", "space_group": "R-3", "property": "point defect", "of": {"defect": "O on F's site"}, "method": {"name": "HSE06 supercell at one k-point, with the atoms held where r²SCAN left them after a search in PBEsol, and corrected for its size", "program": "VASP 6.6.1, with our DFT code for the band gap and the permittivities, and pydefect 0.10.1 for the correction"}, "notes": ["Charges from +1 to −1 were calculated, in a supercell of 64 atoms whose images lie 10.2 Å apart. There, at one mean-value k-point, away from Γ, VASP relaxed eleven defect structures with PBEsol, and then, with r²SCAN, the best at each charge that the defect held. A relaxation stops, often at its first step in the second functional, once it is predicted to gain under 4 meV more in the first or 8 meV in the second, and that gain is counted. One that runs out of steps may have up to 50 meV left. The size correction (after Kumagai and Oba) uses a static permittivity of 4.7 to 5.2 by axis.", "VASP then ran HSE06 on three of the defect's structures and on the perfect cell, with the atoms held. Those are the states that were stable in r²SCAN or might become so, and the hybrid hasn't tested any other charge. The valence-band top is the perfect cell's highest level, moved by r²SCAN's step from its k-point to the true top, and the gap of 7.8 eV is HSE06's by our DFT code. These values leave out spin–orbit coupling, which hardly changes the ground state's gap.", "Each charge's spin was chosen at a k-point that splits degenerate levels, and in PBEsol unless another came close there, so a higher one may be the true one. Only the nearest neighbours are listed, so longer bonds may be left out.", "The remaining notes are on the crystal's structure and ground state.", "The gap of a halide in r²SCAN is typically 25 to 35% too narrow, by our tests."], "caution": "Some of these results are doubtful; see the notes after them.", "structure": {"cell": {"a": 5.09, "c": 13.609}, "sites": [["Li", "3a", 0, 0, 0], ["Sb", "3b", 0, 0, 0.5], ["F", "18f", 0.0113, 0.3856, 0.2471]], "relaxed_in": "r²SCAN", "starting_structure": "a calculated one from the Materials Project"}, "values": {"host_band_gap_eV": 7.76, "stable_charges": [1, 0, -1], "transition_levels": [{"charges": "+1/0", "above_valence_band_eV": 2.0, "below_conduction_band_eV": 5.76}, {"charges": "0/-1", "above_valence_band_eV": 5.12, "below_conduction_band_eV": 2.64}]}, "ground_state": {"method": "r²SCAN", "program": "our DFT code", "energy_above_hull_meV_per_atom": 0, "magnetic_order": "none"}, "notes_on_the_results": {"notes": ["As the Fermi level rises through the gap, the defect's charge goes from +1 to 0, then −1. (+1/0) lies 2.00 eV above the valence-band top and 5.76 eV below the conduction-band bottom. (0/−1) lies 5.12 eV above the valence-band top and 2.64 eV below the conduction-band bottom.", "Counting from the valence-band top, the study from r²SCAN's energies, in the same gap, has (+1/0) at 1.98 eV; (0/−1) at 5.09 eV.", "At a charge of −1, it has 1 Li at 1.83 Å and 1 Sb at 1.83 Å, where F had 1 Sb at 1.89 Å and 1 Li at 2.01 Å. At a charge of 0, with one unpaired electron and 94% of the atoms' spin on one O, it has 1 Sb at 1.96 Å and 1 Li at 2.05 Å, where F had 1 Sb at 1.89 Å and 1 Li at 2.01 Å. At a charge of +1, with two unpaired electrons and 92% of the atoms' spin on one O, it has 1 Li at 2.20 Å, 1 Sb at 2.21 Å and 4 F at 2.50 to 2.66 Å, where F had 1 Sb at 1.89 Å, 1 Li at 2.01 Å and 2 F at 2.68 Å, and lies 0.3 Å off the site.", "HSE06 often makes so wide a gap too narrow, by a few tenths of an eV or, in the widest, by over 2 eV, so levels may lie further from one edge or both than is given, and one just inside the true gap may be missed.", "The remaining notes are on the crystal's structure and ground state.", "Learned potentials relaxed some other structures of this formula and put them higher, and DFT didn't calculate them, so one may still be lower."], "on_the_method": {"known_error": "Only two deep acceptors' levels were checked, which were 0.06 and 0.13 eV deeper than measured."}}, "run_times": {"this_property": ["Our DFT code, r²SCAN single point (8 atoms, 98 k-points): 5 s on 4 vCPUs (AMD EPYC).", "Our DFT code, HSE06 single point with band energies (8 atoms, 4×4×4 k-mesh, bands at 1 k-point): 11 s on 16 vCPUs (AMD EPYC).", "Our DFT code, r²SCAN single point with band energies (8 atoms, 6×6×6 k-mesh, bands at 4 k-points): 4 s on 4 vCPUs (AMD EPYC).", "Our DFT code, r²SCAN DFPT Γ-point phonons, permittivity and Born charges with their ground state (8 atoms, 98 k-points, further k-points of its own for the field's response): 11 s on 16 vCPUs (AMD EPYC).", "pydefect, finite-size charge corrections, 12 runs: 2 to 3 s each on 4 vCPUs (AMD EPYC), summing to 27 s.", "Its runs, timed or not, include those on the perfect crystal, and the semilocal search for the defect's structures."]}}